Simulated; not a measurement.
{"subject": "Segregation of W to the coincidence interface of Ir(111) with O-terminated α-quartz SiO2(0001)", "series": ["Guests at the coincidence interface of Ir(111) with O-terminated α-quartz SiO2(0001), in which the guest changes", "W at the interfaces of Ir (fcc), in which the other material or the faces that meet changes"], "method": "Plane-wave PAW r²SCAN, at a cutoff of 570 eV, with no spin–orbit coupling, zero-point energy or entropy. The periodic cell has 146 sites and one guest for every 0.83 nm² of the interface, 9.8 Å from its images. Its size is fixed, and its second interface, whose atoms are held, is 12.7 Å away across the Ir. The learned potential PET-MAD proposed forms at the interface from 41 starts. r²SCAN relaxed 7 of those forms, mostly the likeliest to be lowest. The perfect crystal, in a cell of 108 sites, was searched likewise. The starts had the guest both on sites and in holes, and an atom that it replaces goes to the perfect crystal. A guest beside a vacancy wasn't tried, and a large one may lie lower there. Nor was it tried on the sites of the SiO2 or inside that, where it may lie lower. Relaxations ran to 0.015 eV/Å, looser than the program's default, on 6 k-points with a Gaussian smearing of 0.25 eV. Each energy is a single point on 31 k-points, at a smearing of 0.15 eV, with a search for lower electronic states, extrapolated to no smearing. In those the program solves a few k-points and interpolates to the rest, which isn't its default, and the search's trials take a coarser mesh. The other cells' meshes are about as dense. The other methods are such single points on r²SCAN's lowest structures, scaled to their own volume of Ir: PBEsol (510 eV, lengths × 0.9959) and RPBE (510 eV, lengths × 1.011). Neighbours are an element's atoms up to 1.25 times as far as its nearest. A segregation energy is a form's energy less that of the guest's lowest form in the perfect crystal, so a negative one means that the interface binds it. Whether the guest would dissolve or precipitate isn't tested.", "known_errors": "In our tests on 6 cases at interfaces, twice the area moved the lowest segregation energy by 0.04 eV on average (8% of the mean size, and at most 0.11 eV), and the change in the work of separation by 0.07 eV on average (8% of the mean size, and at most 0.18 eV). Harder searches on other potentials found a form over 0.05 eV lower, in the bulk or at the interface, in none of 20 random cases, and on the faces in 4 of 20. None of those tests had a compound wire or SiO2. ", "lab_check": "Too few measurements could be compared to pass or fail our segregation energies at interfaces. Against the only one, a loosely measured enthalpy at Al's interface with Al₂O₃, r²SCAN bound the guest too weakly, by 57% of the measured size.", "clean_interface": {"method": "r²SCAN", "surface_cells_of_wire_and_partner": [13, 4], "angle_between_their_shortest_lattice_vectors_deg": 13.9, "wire_strain_percent": 0, "partner_principal_strains_percent": [-0.4, -0.4], "wire_thickness_A": 12.7, "partner_thickness_A": 11.1, "wire_atoms_in_a_full_layer": 13, "wire_atoms_added_at_the_interface": 0, "wires_outer_layers": [{"atoms": 13, "spacing_from_the_partners_first_layer_A": 1.86}], "pairs_across_the_interface": {"Ir-O": {"shortest_A": 1.94, "within_2.48_A": {"pairs_per_nm2": 14.4, "mean_A": 2.1}}, "Ir-Si": {"shortest_A": 3.01, "within_3.02_A": {"pairs_per_nm2": 1.2, "mean_A": 3.01}}}, "work_of_parting_one_layer_within_the_wire_J_m2": 5.17, "bonds_that_the_partners_bare_face_formed_A": {"O-O": [1.6, 1.61, 1.61, 1.61]}, "partner": "Every layer of it has distorted, by 0.25 to 0.74 Å.", "found_by": "learned potentials' searches over translations and the number of the wire's atoms, with the lowest forms relaxed in r²SCAN. The orientation and termination were chosen, and the interface was kept sharp."}, "in_the_perfect_crystal": [{"form": "in place of Ir", "r²SCAN": {"site_without_the_guest": {"neighbours": "12 Ir at a mean 2.72 Å", "Voronoi_volume_A3": 14.2}, "guest_to_neighbours_A": {"Ir": [2.7, 2.7, 2.7, 2.7, 2.7, 2.7, 2.7, 2.7, 2.7, 2.7, 2.7, 2.7]}, "guest_Voronoi_volume_A3": 14.0, "largest_move_of_the_host_A": 0.03, "guest_Bader_charge_e": 1.37}}], "at_the_interface": [{"form": "in place of Ir, 0.7 Å from the plane", "such_places_per_nm2": 1.2, "r²SCAN": {"site_without_the_guest": {"neighbours": "2 O at a mean 2.15 Å and 9 Ir at a mean 2.79 Å", "Voronoi_volume_A3": 13.6}, "guest_to_neighbours_A": {"O": [1.89, 2.07]}, "guest_Voronoi_volume_A3": 13.4, "largest_move_of_the_host_A": 0.74, "guest_Bader_charge_e": 1.81, "segregation_energy_eV": -1.37}}, {"form": "in place of Ir, 0.9 Å from the plane", "such_places_per_nm2": 1.2, "r²SCAN": {"site_without_the_guest": {"neighbours": "1 O at a mean 1.97 Å and 9 Ir at a mean 2.71 Å", "Voronoi_volume_A3": 13.3}, "guest_to_neighbours_A": {"O": [1.86]}, "guest_Voronoi_volume_A3": 13.2, "largest_move_of_the_host_A": 0.13, "guest_Bader_charge_e": 1.69, "segregation_energy_eV": -0.89}}, {"form": "in place of Ir, 0.9 Å from the plane", "such_places_per_nm2": 1.2, "r²SCAN": {"site_without_the_guest": {"neighbours": "1 O at a mean 1.98 Å and 9 Ir at a mean 2.71 Å", "Voronoi_volume_A3": 13.4}, "guest_to_neighbours_A": {"O": [1.86]}, "guest_Voronoi_volume_A3": 13.2, "largest_move_of_the_host_A": 0.12, "guest_Bader_charge_e": 1.68, "segregation_energy_eV": -0.84}}, {"form": "in place of Ir, 0.9 Å from the plane", "such_places_per_nm2": 1.2, "r²SCAN": {"site_without_the_guest": {"neighbours": "1 O at a mean 1.95 Å and 9 Ir at a mean 2.71 Å", "Voronoi_volume_A3": 13.3}, "guest_to_neighbours_A": {"O": [1.85]}, "guest_Voronoi_volume_A3": 13.1, "largest_move_of_the_host_A": 0.11, "guest_Bader_charge_e": 1.69, "segregation_energy_eV": -0.83}}, {"form": "in place of Ir, 0.9 Å from the plane (the tightest site)", "such_places_per_nm2": 1.2, "r²SCAN": {"site_without_the_guest": {"neighbours": "1 O at a mean 1.94 Å and 9 Ir at a mean 2.71 Å", "Voronoi_volume_A3": 13.2}, "guest_to_neighbours_A": {"O": [1.85]}, "guest_Voronoi_volume_A3": 13.1, "largest_move_of_the_host_A": 0.1, "guest_Bader_charge_e": 1.69, "segregation_energy_eV": -0.82}}, {"form": "in place of Ir, 1.0 Å from the plane", "such_places_per_nm2": 1.2, "r²SCAN": {"site_without_the_guest": {"neighbours": "2 O at a mean 2.54 Å and 9 Ir at a mean 2.70 Å", "Voronoi_volume_A3": 14.3}, "guest_off_that_site_A": 0.51, "guest_to_neighbours_A": {"O": [2.07, 2.14, 2.21], "Ir": [2.69, 2.69, 2.74, 2.77, 2.81, 2.82, 3.0, 3.07, 3.1]}, "guest_Voronoi_volume_A3": 12.6, "largest_move_of_the_host_A": 1.01, "guest_Bader_charge_e": 1.8, "segregation_energy_eV": -0.63}}, {"form": "in place of Ir, 1.0 Å from the plane (the roomiest site)", "such_places_per_nm2": 1.2, "r²SCAN": {"site_without_the_guest": {"neighbours": "9 Ir at a mean 2.69 Å, 5 O at a mean 3.34 Å and 2 Si at a mean 3.95 Å", "Voronoi_volume_A3": 16.3}, "guest_to_neighbours_A": {"Ir": [2.56, 2.58, 2.62, 2.66, 2.68, 2.69, 2.7, 2.72, 2.76], "O": [3.06, 3.31, 3.45, 3.46, 3.47]}, "guest_Voronoi_volume_A3": 15.8, "largest_move_of_the_host_A": 0.12, "guest_Bader_charge_e": 1.32, "segregation_energy_eV": 0.41}}], "lowest_form": {"segregation_energy_eV": {"r²SCAN": -1.37, "PBEsol": -1.26, "RPBE": -1.31}, "agreement": "The methods agree on the sign. In r²SCAN, PBEsol and RPBE the interface binds the guest. They span 0.11 eV, or 8% of the largest."}, "cohesion": {"method": "The cell is parted between its two materials by 13 Å of vacuum, with a dipole correction, and relaxed. The change in the work of separation is the guest's energy on the faces less that in its lowest form at the interface (Rice and Wang's measure), so a positive one strengthens it and a negative one embrittles it. This is ideal brittle parting, with no plasticity, and it matters only as far as the guest gathers there. r²SCAN relaxed 2 of the potential's forms on the faces. The two materials stay joined at the cell's second interface.", "lab_check": "This sort missed its lab check, of the sign of a guest's effect on adhesion. With the guest in the lowest form that counted on either face, r²SCAN (in some cases r²SCAN+rVV10) had the right sign in 12 of 13 cases where it lowers a measured adhesion, and in 6 of 11 where it raises one (3 of 11 before we found values on oxides' faces unsound, and stopped counting them). With the guest kept on the wire's face those were 9 of 13 and 9 of 11. Most of the measurements are loose, and a bare face can be far more reactive than a real one.", "doubts": ["The bare oxygen-rich face is far more reactive than a real one, and the lowest way of pairing its oxygens wasn't searched for.", "Some of these results are doubtful; see the notes after them."], "with_the_guest_on_the_face_of_the_wire": {"form": "in place of Ir, 2.1 Å beneath the outermost plane of the face of Ir", "r²SCAN": {"site_without_the_guest": {"neighbours": "12 Ir at a mean 2.71 Å", "Voronoi_volume_A3": 14.0}, "guest_to_neighbours_A": {"Ir": [2.62, 2.62, 2.62, 2.69, 2.69, 2.69, 2.69, 2.69, 2.7, 2.76, 2.77, 2.77]}, "guest_Voronoi_volume_A3": 13.8, "largest_move_of_the_host_A": 0.04, "guest_Bader_charge_e": 1.44, "change_in_work_function_eV": -0.07, "segregation_energy_eV": -0.45}, "change_in_work_of_separation_eV_per_guest": {"r²SCAN": 0.92, "PBEsol": 0.86, "RPBE": 0.9}, "at_this_coverage": {"r²SCAN": {"J_m2": 0.18, "percent_of_the_clean_work": 5.1}}, "agreement": "The methods agree on the sign. In r²SCAN, PBEsol and RPBE it raises the work of this parting, which may not be the easiest. They span 0.06 eV, or 7% of the largest."}, "with_the_guest_on_the_face_of_the_other_material": "No value is given. That parting may be the easier one.", "notes_on_the_results": {"doubts": ["So its faces are metastable, and the value of a guest that disturbs them is unsure by up to about 3.6 eV."]}}, "structure": {"about": "The lowest form at the interface, relaxed in r²SCAN, in Å, from the guest outwards. The interface is normal to z.", "cell": [[9.515, 2.354, 0.0], [-6.797, 7.063, 0.0], [0.9, 0.048, 23.887]], "atoms": "W 0.00 0.00 0.00; O -0.85 0.20 1.68; O 1.60 -0.17 1.30; Ir 2.62 -0.02 -0.59; Ir 1.28 2.30 -0.60; Ir -1.33 -2.29 -0.59; Ir -1.37 2.32 -0.57; Ir -2.70 -0.06 -0.63; Ir 1.33 -2.39 -0.61; Ir -1.34 0.75 -2.73; Ir 1.32 0.75 -2.75; Ir -0.01 -1.59 -2.73; Si -1.74 1.39 2.40; Si 2.03 -1.49 2.21; O -2.36 2.31 1.21; O 2.52 -2.60 1.11; O 0.85 -2.07 3.11; O -1.70 -2.45 2.72; O -0.78 2.27 3.33; Ir -0.02 3.10 -2.70; O 1.79 2.53 2.77; Ir 2.70 -1.60 -2.77; Ir -2.73 -1.62 -2.74; O -2.93 0.71 3.21; Si -0.57 -2.27 3.86; O 3.27 -1.03 3.09; Si 0.71 2.36 3.95; Ir 3.99 -2.34 -0.57; Ir -4.05 2.29 -0.61; Ir 4.05 0.74 -2.67; Ir 2.70 3.11 -2.72; O 0.94 0.98 4.77; O -0.81 -0.98 4.81; Ir -2.74 3.11 -2.77; Ir -4.12 0.73 -2.72; Ir 1.33 -3.98 -2.72; Ir -1.37 -3.99 -2.69; Ir -0.01 1.53 -4.94; Ir 1.35 -0.81 -4.93; Ir -1.37 -0.81 -4.96; Ir 5.47 -0.02 -0.53; Ir -5.46 -0.04 -0.55; O -5.48 -0.06 1.40; O 5.52 0.01 1.43; Si 0.04 0.05 5.74; Ir -2.72 1.54 -4.95; Ir 2.72 1.55 -4.95; Ir 0.00 -3.17 -4.94; Si -4.15 0.74 4.27; O -0.57 -3.57 4.82; O 0.80 3.58 4.99; Si 4.28 -1.54 4.24; Ir 5.42 -1.61 -2.66; Ir -1.35 3.89 -4.92; Ir 4.08 -0.81 -4.93; Ir 1.36 3.90 -4.95; Ir -4.07 -0.82 -4.94; Ir -2.72 -3.16 -4.93; Ir 2.72 -3.17 -4.96; O -4.36 -0.75 4.84; O -5.51 1.30 3.61; O -1.00 0.89 6.63; O 3.97 -3.08 4.61; Si -6.38 0.94 2.29; O 1.04 -0.71 6.73; O 4.01 -0.65 5.55; O -3.79 1.73 5.49; Si 6.49 -0.94 2.31; O 5.79 -1.35 3.71; Ir 0.00 -0.03 -7.18; Ir -6.80 2.33 -0.50; Ir 6.79 -2.38 -0.49; O -6.70 2.30 1.47; O 6.79 -2.30 1.47; Ir -5.44 1.53 -4.94; O 2.16 -3.05 6.51; Si -3.38 3.22 5.92; Si 4.55 0.77 6.08; Ir 2.73 -0.03 -7.15; Ir -1.36 2.34 -7.17; Ir 1.36 2.33 -7.17; Ir -2.72 -0.04 -7.17; Ir -1.36 -2.39 -7.16; O 3.32 1.58 6.75; Ir 1.37 -2.38 -7.18; Si 1.79 -1.87 7.54; O -2.25 3.15 7.07; Si -1.41 1.96 7.78; O -3.80 -1.88 7.15; Ir -4.07 2.31 -7.15; Ir 4.08 -2.39 -7.18; O -0.10 2.64 8.41; O 3.09 -1.29 8.28; Ir -5.43 -0.03 -7.16; Ir 5.44 -0.03 -7.18; O 0.81 -2.47 8.67; O -1.78 -2.33 8.66; O -2.27 1.28 8.96; O -4.63 0.77 8.06; Ir 1.37 0.76 -9.35; Ir -1.37 0.75 -9.38; Ir 0.02 -1.58 -9.43; O -6.73 1.80 6.67; O 2.45 2.91 8.92; Si -6.17 0.61 7.60; Si -0.48 -2.17 9.56; Ir 0.00 3.10 -9.34; Ir 2.73 -1.60 -9.36; Ir -2.72 -1.57 -9.43; Si 1.00 2.70 9.57; O 7.20 -1.70 6.80; Ir -6.79 2.33 -7.17; Ir 6.80 -2.38 -7.15; Si -3.74 0.75 9.42; Ir -1.35 -3.95 -9.33; Ir 4.11 0.77 -9.37; Si 6.54 -0.70 7.88; Ir -4.08 0.77 -9.40; Ir -2.71 3.14 -9.41; Ir 1.38 -3.94 -9.43; O -0.48 -0.76 10.34; Si 8.33 -2.31 5.82; Si 4.09 -1.59 9.51; O 1.05 1.35 10.44; O 5.59 -1.47 8.93; O -3.54 -0.64 10.24; Ir 5.44 -1.58 -9.41; O -0.45 -3.32 10.73; O 3.80 -0.41 10.67; O 0.76 3.96 10.61; O 3.81 -2.99 10.27; O -4.56 1.77 10.40; Ir 0.02 1.48 -11.50; Ir -6.78 0.78 -9.42; Ir 1.43 -0.84 -11.54; Ir -1.37 -0.78 -11.58; Ir 2.73 1.56 -11.49; Ir -2.69 1.55 -11.52; Ir -0.03 -3.18 -11.54; Ir 1.32 3.84 -11.51; Ir -2.69 -3.17 -11.53; Ir -1.32 3.87 -11.57; Ir 4.10 -0.80 -11.54; Ir 2.78 -3.17 -11.62; Ir -4.10 -0.78 -11.66; Ir -5.44 1.58 -11.56"}, "run_times": ["relaxations with the learned potential PET-MAD, which propose the guest's sites, 3 runs (108 to 146 atoms): 211 to 754 s each on 16 vCPUs (AMD EPYC, Intel Xeon).", "r²SCAN relaxation, 4 runs (108 to 109 atoms): 135 to 548 s each on 8 vCPUs (AMD EPYC).", "r²SCAN single point, with a search for lower electronic states, in the DFT code, 10 runs (108 to 146 atoms): 302 to 3,919 s each on 16 vCPUs (AMD EPYC, AMD EPYC 9755, Intel Xeon).", "r²SCAN single point, with a search for lower electronic states, in the DFT code (108 atoms): 51 s on one H100.", "PBEsol stresses of the perfect crystal, for its lattice, in the DFT code (1 atoms): 5 s on 16 vCPUs (AMD EPYC).", "PBEsol single point, with a search for lower electronic states, in the DFT code, 4 runs (108 to 146 atoms): 343 to 920 s each on 16 vCPUs (AMD EPYC, Intel Xeon, Intel Xeon Platinum 8259CL).", "PBEsol single point, with a search for lower electronic states, in the DFT code, 3 runs (108 to 146 atoms): 22 to 30 s each on one H200.", "RPBE stresses of the perfect crystal, for its lattice, in the DFT code (1 atoms): 5 s on 16 vCPUs (AMD EPYC).", "RPBE single point, with a search for lower electronic states, in the DFT code, 4 runs (108 to 146 atoms): 202 to 897 s each on 16 vCPUs (AMD EPYC, Intel Xeon, Intel Xeon 6975P-C).", "RPBE single point, with a search for lower electronic states, in the DFT code, 3 runs (108 to 146 atoms): 26 to 38 s each on one H100.", "r²SCAN relaxation (146 atoms): 18 s on one H100.", "r²SCAN relaxation, 12 runs (146 atoms): 369 to 1,343 s each on 16 vCPUs (AMD EPYC, Intel Xeon, Intel Xeon 6975P-C).", "r²SCAN single point, with a search for lower electronic states, in the DFT code, 2 runs (146 atoms): 61 to 72 s each on one H200.", "r²SCAN relaxation (146 atoms): 22 s on one H200."]}